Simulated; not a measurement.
{"formula": "Y2HfO5", "space_group": "Cmcm", "property": "surface energy and band edges", "of": {"face": "(1 0 0)", "termination": "Y2HfO5, with Y2HfO5 at 2.05 Å beneath it as cut"}, "method": {"name": "r²SCAN on a slab, with HSE06 for the band edges that are marked so", "program": "dft", "known_error": "In our tests on ten faces, ionisation energies were on average 0.4 eV off in HSE06 and 0.8 in r²SCAN, and up to 1.1 and 1.7 too low (MgO), and seven faces' affinities 0.3 and 0.4 eV off on average, and up to 0.9 and 1.2; the surface energy is untested."}, "notes": ["The band edges are the crystal's own, and leave out the face's states in the gap.", "The cut breaks 6.6 Y–O (2.20 Å) and 3.3 Hf–O (2.15 Å) bonds per nm², for the two new faces together.", "The slab is bare and stoichiometric. A learned potential (PET-OMat) chose its cut and starting positions, from which r²SCAN relaxed it, with its middle held. A reconstruction may have been missed.", "The values leave out spin–orbit coupling.", "The remaining notes are on the crystal's structure and ground state.", "The gap in r²SCAN is typically 20 to 30% too narrow, by our tests."], "caution": "Some of these results are doubtful; see the notes after them.", "structure": {"cell": {"a": 4.091, "b": 11.187, "c": 10.835}, "sites": [["Y", "8f", 0, 0.1395, 0.0662], ["Hf", "4c", 0, 0.8232, 0.25], ["O", "4c", 0, 0.2654, 0.25], ["O", "8f", 0, 0.0486, 0.6191], ["O", "8f", 0, 0.2909, 0.5875]], "relaxed_in": "r²SCAN", "starting_structure": "a calculated one from the Materials Project", "slab": {"atoms": 128, "thickness_A": 16.4, "surface_cell": {"a": 10.83, "b": 11.19, "gamma": 90.0}}}, "values": {"surface_energy_J_per_m2": 0.97, "ionisation_energy_eV": 5.61, "electron_affinity_eV": 0.86, "ionisation_energy_hse06_eV": 6.31, "electron_affinity_hse06_eV": 0.52, "gap_at_face_eV": 3.97, "filled_surface_states_above_valence_top_eV": 0.34, "empty_surface_states_below_conduction_bottom_eV": 0.43, "tensile_surface_stress_averaged_over_directions_N_per_m": 1.3, "outer_atoms_move_out_from_slab_middle_A": {"O": {"least": -0.11, "greatest": 0.09}, "Y": -0.01, "Hf": -0.22}}, "ground_state": {"method": "r²SCAN", "program": "dft", "energy_above_hull_meV_per_atom": 50, "magnetic_order": "none"}, "notes_on_the_results": {"notes": ["The lowest of the face's empty states lies only 1.29 eV under the vacuum level, and so may reach well outside the face.", "The remaining notes are on the crystal's structure and ground state.", "Another structure of this formula, one from the Materials Project in space group Pnma, lies 18 meV per atom below the crystal."]}, "run_times": {"this_property": ["The learned potential PET-OMat, first guess at the structure, which DFT may not use (16 atoms): 7 s on 4 vCPUs (AMD EPYC).", "The learned potential PET-OMat, screening and relaxations of candidate slabs, 3 runs (at most 128 atoms): from 38 s (1 face) to 8.7 min (15 faces) on 16 vCPUs, summing to 10 min.", "r²SCAN relaxation in a fixed cell (48 atoms, 6 k-points, cell with vacuum, 5 steps): 62 s on 4 vCPUs (Intel Xeon 6975P-C).", "r²SCAN single point, 3 runs: from 8 s (16 atoms, 48 k-points) to 1.7 min (48 atoms, 8 k-points, cell with vacuum) on 4 vCPUs, summing to 2.0 min.", "r²SCAN relaxation in a fixed cell, 5 runs (cell with vacuum): from 9 s (16 atoms, 16 k-points, 7 steps) to 70 s (128 atoms, 4 k-points, 5 steps) on 16 vCPUs (AMD EPYC), summing to 3.2 min.", "r²SCAN single point, 6 runs (cell with vacuum): from 14 s (48 atoms, 6 k-points) to 48 s (128 atoms, 4 k-points) on 16 vCPUs, summing to 2.7 min.", "r²SCAN single point, 3 runs (16 atoms): from 8 s (9 k-points, cell with vacuum) to 13 s (25 k-points, cell with vacuum) on 4 vCPUs (AMD EPYC), summing to 33 s.", "r²SCAN single point with band energies, 3 runs (cell with vacuum): from 25 s (32 atoms, 25 k-points, bands at 43 k-points) to 2.0 min (128 atoms, 4 k-points, bands at 12 k-points) on 16 vCPUs (AMD EPYC), summing to 3.6 min.", "r²SCAN single point with band energies, 2 runs (16 atoms, bands at 1 k-point): 8 s (24 k-points) and 9 s (30 k-points) on 4 vCPUs (AMD EPYC).", "HSE06 single point (16 atoms, 24 k-points): 8 s on 16 vCPUs (AMD EPYC).", "HSE06 single point, 3 runs (cell with vacuum): from 19 s (16 atoms, 9 k-points) to 3.1 min (80 atoms, 4 k-points) on 16 vCPUs (AMD EPYC), summing to 5.0 min.", "Together these used 6.9 vCPU-hours.", "These runs were for 3 cuts of its faces together."]}}